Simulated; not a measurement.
{"formula": "Tl2GeS3", "space_group": "P-1", "property": "orbital make-up of the electronic states", "method": {"name": "r²SCAN+rVV10, with Löwdin's projections of the states", "program": "our DFT code", "known_error": "In our tests on 61 crystals, our DFT code and VASP agreed within 0.05 eV on a centre and 1 point on a share nine times in ten, but another choice of orbitals often changes a share by 10 to 60% of itself, and typically moves a centre by 0.1 eV, or by 0.3 for an early metal's d and 0.7 for a metal's p."}, "notes": ["Our DFT code projects the states on free atoms' orbitals, made orthogonal by Löwdin's method, and our own script averages over energy, so counts and shares are approximate.", "A shell's centre is the mean energy of the middle 80% of its filled states, over all its element's atoms, and its marks are the means around their 10% and 90% points. Its count includes its share of the bonds, so a formally empty shell has one too.", "Energies are from the valence-band top, and states are counted down to −17 eV. A shell may have gaps between its marks, so its centre is a mean and needn't be a level. Weight in a distant band can pull a mark far out, and the centre too.", "The shares of the highest filled and the lowest empty state are means over any states that are degenerate with them. Those within 0.3 eV can differ, since a flatter band nearby can outweigh that state.", "The rest of the states lies in shells that aren't named, such as most elements' outer s, or in no orbital, as between the atoms.", "These states are calculated without spin–orbit coupling, which would split Tl 6p.", "The remaining notes are on the crystal's structure and ground state.", "The gap in r²SCAN+rVV10 is typically 20 to 30% too narrow, by our tests."], "caution": "The crystal's structure or ground state is in some doubt; see the notes after the results.", "values": {"filled_shells": {"Tl 6s": {"electrons_per_atom": 1.9, "centre_eV": -4.1, "lower_mark_eV": -5.7, "upper_mark_eV": -0.8}, "Tl 6p": {"electrons_per_atom": 0.9, "centre_eV": null, "lower_mark_eV": null, "upper_mark_eV": -0.9}, "Ge 4s": {"electrons_per_atom": 1.2, "centre_eV": -10.06, "lower_mark_eV": -14.8, "upper_mark_eV": -6.3}, "Ge 4p": {"electrons_per_atom": 2.2, "centre_eV": null, "lower_mark_eV": null, "upper_mark_eV": -2.7}, "S 3p": {"electrons_per_atom": 4.5, "centre_eV": -2.37, "lower_mark_eV": -5.8, "upper_mark_eV": -0.7}}, "shares_within_0.3_eV_of_the_valence_band_top_percent": {"S 3p": 69, "Tl 6s": 23, "Tl 6p": 5, "Ge 4p": 1, "the rest": 2}, "shares_within_0.3_eV_of_the_conduction_band_bottom_percent": {"Tl 6p": 34, "S 3p": 29, "Ge 4s": 22, "Ge 4p": 5, "Tl 6s": 3, "the rest": 7}, "shares_of_the_highest_filled_state_percent": {"S 3p": 69, "Tl 6s": 25, "Tl 6p": 4, "the rest": 2}, "shares_of_the_lowest_empty_state_percent": {"Tl 6p": 39, "S 3p": 27, "Ge 4s": 20, "Ge 4p": 4, "Tl 6s": 2, "the rest": 9}}, "structure": {"cell": {"a": 6.699, "b": 6.655, "c": 8.385, "alpha": 90.83, "beta": 68.78, "gamma": 67.44}, "sites": [["Tl", "2i", 0.1131, 0.059, 0.1714], ["Tl", "2i", 0.2548, 0.3127, 0.6126], ["Ge", "2i", 0.4307, 0.4527, 0.1862], ["S", "2i", 0.2375, 0.5284, 0.0046], ["S", "2i", 0.2454, 0.7114, 0.4142], ["S", "2i", 0.4907, 0.8842, 0.7663]], "relaxed_in": "r²SCAN+rVV10", "starting_structure": "a calculated one from the Materials Project"}, "ground_state": {"method": "r²SCAN+rVV10", "program": "our DFT code", "energy_above_hull_meV_per_atom": 0, "magnetic_order": "none"}, "notes_on_the_results": {"notes": ["Part of Tl 6p lies far down, among the s bands, which pull its lower mark down to −13.0 eV, and can pull its centre too, which comes out at −4.01 eV, so neither is given as a value.", "Part of Ge 4p lies far down, among the s bands, which pull its lower mark down to −12.9 eV, and can pull its centre too, which comes out at −6.51 eV, so neither is given as a value.", "The remaining notes are on the crystal's structure and ground state.", "Learned potentials relaxed some other structures of this formula and put them higher, and DFT didn't calculate them, so one may still be lower."]}, "run_times": {"this_property": ["Our DFT code, r²SCAN+rVV10 single point with density of states (12 atoms, 80 k-points, 720-point k-mesh for the density of states): 51 s on 16 vCPUs (AMD EPYC)."]}}